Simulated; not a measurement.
{"series": "Ru(Me-amd)2(CO)2* → Ru(Me-amd)2(CO)* + CO* (Me-amd is N,N'-dimethylacetamidinate, C4H9N2), on the clean faces of conductors", "what_changes": "the face", "about": "These values are gathered from the members' own records, and the series may have further members that aren't given here. A pair of members is compared in the methods that have both. The methods disagree on it if two put it in opposite orders, each by more than any stated margin, and it's otherwise too close to tell if one is within that margin. Signs are counted likewise. A percentage is null where the mean size is within the margin. Agreement between methods doesn't show that they're right.", "quantities": [{"quantity": "the reaction's energy, in eV", "methods_and_checks": ["Plane-wave PAW DFT. rev-vdW-DF2 made the structures and vibrations, from starts that learned potentials proposed, and r²SCAN+rVV10, optB88-vdW and RPBE are single points on those structures. optB88-vdW is close kin to rev-vdW-DF2, so their agreement shows little, and RPBE has no dispersion, so it binds large fragments too weakly. A star marks what is adsorbed. Each fragment is alone in its cell on a clean face, where a film that grows is crowded and rough. Energies are electronic, with no zero-point energy unless they say so. Against 9 binding energies of H, O and small molecules on Ru, Rh and Ir, derived from measurements, the mean absolute error was 0.33 eV (29% of the mean size) in rev-vdW-DF2, 0.49 (43%) in r²SCAN+rVV10, 0.33 (29%) in optB88-vdW and 0.29 (25%) in RPBE. In rev-vdW-DF2, all of them were too strong. RPBE's error is mostly that of NH₃ and two alkanes, which it binds too weakly or not at all. In rev-vdW-DF2, 7 differences between them of over 0.2 eV (0.61 on average) were 25% off, and 100% had the right sign. So rev-vdW-DF2 missed our pass mark (0.2 eV and 25%, with differences under 50% off and 85% right in sign). Trends between faces are barely tested. No measured case had a halogen, a precursor or a large ligand, or was on Mo or a compound. In all 26 whole reactions that were checked against tabulated enthalpies (of metal halides, carbonyls and RuO₄), all four methods put the way from the gaseous precursor to the film too far uphill, by a mean 1.6 to 1.9 eV a molecule (47% to 57% of the mean size). Their spread doesn't show this error, and how it's shared among the steps is unknown."], "members": [{"member": "CsCl-type RuSi(110)", "note": "Ru(Me-amd)2(CO)2* is taken as it lands from the gas, with no full bond from its Ru to the slab. A form with one may be much lower, and may be the one in which it lands on another face.", "rev-vdW-DF2": -2.53, "r²SCAN+rVV10": -2.69, "optB88-vdW": -2.39, "RPBE": -1.85}, {"member": "Ru(0001)", "rev-vdW-DF2": -0.34, "r²SCAN+rVV10": -0.25, "optB88-vdW": -0.28, "RPBE": -0.29}, {"member": "Ru(10-11)", "rev-vdW-DF2": -0.94, "r²SCAN+rVV10": -0.96, "optB88-vdW": -0.87, "RPBE": -1.05}, {"member": "Ru(10-15)", "note": "Ru(Me-amd)2(CO)2* is taken as it lands from the gas, with no full bond from its Ru to the slab. A form with one may be much lower, and may be the one in which it lands on another face.", "rev-vdW-DF2": -1.06, "r²SCAN+rVV10": -1.11, "optB88-vdW": -1.07, "RPBE": -1.18}, {"member": "RuAl(100)", "note": "Ru(Me-amd)2(CO)2* is taken as it lands from the gas, with no full bond from its Ru to the slab. A form with one may be much lower, and may be the one in which it lands on another face.", "rev-vdW-DF2": -2.17, "r²SCAN+rVV10": -2.27, "optB88-vdW": -2.14, "RPBE": -1.94}, {"member": "RuAl(110)", "rev-vdW-DF2": -0.7, "r²SCAN+rVV10": -0.7, "optB88-vdW": -0.69, "RPBE": -0.82}], "agreement": {"margin": 0.05, "all methods but RPBE": {"on_each_member's_sign": {"agree": 6, "disagree": 0}, "on_each_pair's_order": {"agree": 15, "disagree": 0}}, "all methods": {"on_each_member's_sign": {"agree": 6, "disagree": 0}, "on_each_pair's_order": {"agree": 14, "disagree": 1}}, "r²SCAN+rVV10 against rev-vdW-DF2": {"on_each_member's_sign": {"agree": 6, "disagree": 0}, "on_each_pair's_order": {"agree": 15, "disagree": 0}, "mean_difference": -0.04, "mean_absolute_difference_as_percent_of_the_mean_size": 5.4, "mean_absolute_difference_in_changes_between_members_as_percent_of_their_mean_size": 10.2}, "optB88-vdW against rev-vdW-DF2": {"on_each_member's_sign": {"agree": 6, "disagree": 0}, "on_each_pair's_order": {"agree": 15, "disagree": 0}, "mean_difference": 0.05, "mean_absolute_difference_as_percent_of_the_mean_size": 4.1, "mean_absolute_difference_in_changes_between_members_as_percent_of_their_mean_size": 6.2}, "RPBE against rev-vdW-DF2": {"on_each_member's_sign": {"agree": 6, "disagree": 0}, "on_each_pair's_order": {"agree": 14, "disagree": 1}, "mean_difference": 0.102, "mean_absolute_difference_as_percent_of_the_mean_size": 16.9, "mean_absolute_difference_in_changes_between_members_as_percent_of_their_mean_size": 33.7}}}, {"quantity": "the barrier, as the rise from the reactants to the highest of them, the top and the products, in eV", "methods_and_checks": ["Plane-wave PAW DFT. rev-vdW-DF2 made the structures and vibrations, from starts that learned potentials proposed, and r²SCAN+rVV10, optB88-vdW and RPBE are single points on those structures. optB88-vdW is close kin to rev-vdW-DF2, so their agreement shows little, and RPBE has no dispersion, so it binds large fragments too weakly. A star marks what is adsorbed. Each fragment is alone in its cell on a clean face, where a film that grows is crowded and rough. Energies are electronic, with no zero-point energy unless they say so. Against 15 barriers of small molecules on Ru, Rh, Ir and NiAl, derived from measurements (three are those of functionals that match molecular beams, one of them RPBE), the mean absolute error was 0.41 eV (46% of the mean size) in rev-vdW-DF2, 0.50 (55%) in r²SCAN+rVV10, 0.35 (39%) in optB88-vdW and 0.16 (18%) in RPBE. On average rev-vdW-DF2 put the 7 from the gas 0.56 eV (77%) too low, the 5 splittings on the surface 0.29 eV (31%) too low and the 3 recombinations 0.28 eV (22%) too high. In rev-vdW-DF2, 29 differences between them of over 0.2 eV (0.87 on average) were 58% off, and 86% had the right sign. So rev-vdW-DF2 missed our pass mark (0.2 eV and 25%, with differences under 50% off and 85% right in sign). RPBE met it. Trends between faces are barely tested. No measured case had a halogen, a precursor or a large ligand, or was on Mo or a silicide. In all 26 whole reactions that were checked against tabulated enthalpies (of metal halides, carbonyls and RuO₄), all four methods put the way from the gaseous precursor to the film too far uphill, by a mean 1.6 to 1.9 eV a molecule (47% to 57% of the mean size). Their spread doesn't show this error, and how it's shared among the steps is unknown."]}]}